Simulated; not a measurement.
{"formula": "ZnH4C4O4", "space_group": "C2/c", "property": "effective masses", "method": {"name": "r²SCAN without spin–orbit coupling or phonons, as the bare bands' conductivity masses, averaged over each edge's carriers at 300 K", "program": "The DFT code and BoltzTraP2 26.3.1"}, "notes": ["A carrier's mass is the harmonic mean over directions.", "The distance to the next band is the least at one k-point, among the states within 0.1 eV of the edge.", "Coordinates of k are in the reciprocal axes of the conventional cell.", "The remaining notes are on the crystal's structure and ground state.", "The gap in r²SCAN is typically 20 to 30% too narrow, by our tests."], "caution": "Some of these results are doubtful; see the notes after them.", "values": {"electron_mass_mₑ": 4.4, "electron_masses_by_direction_mₑ": {"at 23° from a": 3.3, "along b": 3.8, "along [101]": 9.1}, "electron_density_of_states_mass_mₑ": 7.0, "effective_density_of_conduction_states_at_300_K_per_cm3": 4.6e+20, "conduction_bottom_at": "near k = (0, 0.22, 0)", "distance_to_the_next_conduction_band_eV": 0.0, "hole_mass_mₑ": 15, "hole_masses_by_direction_mₑ": {"along a": 9.7, "along b": 14, "normal to the ab plane": 34}, "hole_density_of_states_mass_mₑ": 13, "effective_density_of_valence_states_at_300_K_per_cm3": 1.2e+21, "valence_top_at": "zone-boundary point k = (1, 0, 0)", "distance_to_the_next_valence_band_eV": 0.0}, "structure": {"cell": {"a": 7.09, "b": 6.622, "c": 11.725, "beta": 102.52}, "sites": [["Zn", "4e", 0, 0.0177, 0.25], ["H", "8f", 0.1194, 0.3564, 0.5914], ["H", "8f", 0.2145, 0.4969, 0.4932], ["C", "8f", 0.0985, 0.4966, 0.5412], ["C", "8f", 0.1338, 0.3322, 0.1278], ["O", "8f", 0.0071, 0.1955, 0.1185], ["O", "8f", 0.2133, 0.1728, 0.7929]], "relaxed_in": "r²SCAN", "starting_structure": "a measured one from the Crystallography Open Database"}, "ground_state": {"method": "r²SCAN", "program": "dft", "energy_above_hull_meV_per_atom": 104, "magnetic_order": "none"}, "notes_on_the_results": {"notes": ["A check of the slopes at some points suggests that the interpolation makes the holes about 8% too heavy."], "on_the_method": {"known_error": "We have no test on bands as narrow as its electrons' and holes', whose masses depend strongly on the functional, and whose real carriers often hop as small polarons."}}, "run_times": {"this_property": ["r²SCAN single point with band energies, 5 runs (26 atoms, 48 k-points): from 10 s (bands at 70 k-points) to 23 s (bands at 296 k-points) on 16 vCPUs (AMD EPYC), summing to 79 s.", "r²SCAN single point with band energies (26 atoms, 48 k-points, bands at 1 k-point): 7 s on 4 vCPUs (AMD EPYC).", "BoltzTraP2, band interpolation and Boltzmann transport (26 atoms, 10 bands, 533 irreducible k-points): 9 s on 4 vCPUs (AMD EPYC).", "Together these used 22 vCPU-minutes."]}}